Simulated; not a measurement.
{"formula": "Li3Mg5PbSb3", "space_group": "R3m", "property": "Bader charges", "method": {"name": "r²SCAN+rVV10, with Bader's analysis of the density", "program": "our DFT code", "known_error": "In our tests on over 100 crystals, our DFT code's and VASP's mean charges of an element differed by 0.01 e in the median, and by about 0.3 e at most, in perchlorates, where our DFT code's match a calculation with all the electrons."}, "notes": ["A Bader charge is not an oxidation state: in a salt it's usually smaller, and in an alloy it also counts how the atoms share the space.", "Our own script averages the atoms' charges, and gives any maximum of the density on a bond between two like atoms of a non-metal or metalloid to those atoms.", "The values leave out spin–orbit coupling.", "The remaining notes are on the crystal's structure and ground state.", "Without spin–orbit coupling, the gap in r²SCAN+rVV10 of a compound of Pb, Bi or Po can be far wider than the real one, as it is in PbTe and Bi₂Te₃.", "With spin–orbit coupling a gap in r²SCAN+rVV10 is usually too narrow, so it needn't be nearer the real one than the gap without."], "structure": {"cell": {"a": 4.716, "c": 46.178}, "sites": [["Li", "3a", 0, 0, 0], ["Li", "3a", 0, 0, 0.2507], ["Li", "3a", 0, 0, 0.5014], ["Mg", "3a", 0, 0, 0.1259], ["Mg", "3a", 0, 0, 0.3743], ["Mg", "3a", 0, 0, 0.6255], ["Mg", "3a", 0, 0, 0.7499], ["Mg", "3a", 0, 0, 0.8766], ["Pb", "3a", 0, 0, 0.0628], ["Sb", "3a", 0, 0, 0.3121], ["Sb", "3a", 0, 0, 0.563], ["Sb", "3a", 0, 0, 0.8142]], "relaxed_in": "r²SCAN+rVV10", "starting_structure": "a calculated one, made by putting other elements into a structure from the Materials Project or the Crystallography Open Database and relaxing it with the learned potential PET-OMat"}, "values": {"mean_charges_e": {"Li": 0.87, "Mg": 1.54, "Pb": -2.98, "Sb": -2.44}, "mean_basin_volumes_Å3": {"Li": 4.1, "Mg": 8.0, "Pb": 61.3, "Sb": 60.9}}, "ground_state": {"method": "r²SCAN+rVV10", "program": "our DFT code", "energy_above_hull_meV_per_atom": 8, "magnetic_order": "none"}, "run_times": {"this_property": ["Our DFT code, r²SCAN+rVV10 single point with Bader charges (12 atoms, 128 k-points): 31 s on 4 vCPUs (Intel Xeon)."]}}